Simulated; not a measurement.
{"formula": "Cu2AmO2(PO4)2", "space_group": "C2/m", "property": "band gap", "method": {"name": "HSE06, without phonons or spin–orbit coupling", "program": "our DFT code", "known_error": "We have no test on such magnets, and in our tests on four magnetic dioxides of actinides HSE06 missed the measured gap by 0.3 eV on average."}, "notes": ["Whether the gap is direct is judged in the zone of the magnetic cell, which is twice as large as the crystal's primitive cell and folds its bands.", "With americium this gap may depend on the code: in our one test, of its diiodide, VASP's was 0.4 eV narrower than our DFT code's.", "Excitations within a partly filled d shell can absorb light far below this gap.", "Spin–orbit coupling, which is left out, splits a partly filled f shell, and may change this gap markedly.", "The remaining notes are on the crystal's structure and ground state.", "Nearly all the compounds of Am from which the hull is built are copies of like elements' compounds, so a missing competing phase is likelier than usual.", "A partly filled 5f shell has several states in r²SCAN, and a calculation can end in one that is up to 0.1 eV per atom above the lowest, with another gap and another ranking of the magnetic orders. In our tests against measurement, r²SCAN bound trivalent americium too weakly, by about 0.8 eV for each Am atom, and tetravalent by 0.4. So it can make americium divalent where it really isn't.", "The ground state's moments on americium are the spins alone, without the orbital moments that spin–orbit coupling brings. In trivalent americium, the usual kind, the orbital moment cancels the spin, so americium may really have no moment.", "r²SCAN puts the filled 5f levels of americium too high and the empty ones too low, so the real gap may be much wider than r²SCAN's, as it was by 1.5 to 2 eV in our tests of three dioxides.", "r²SCAN can choose the wrong magnetic order, or give one to a crystal that really has none."], "structure": {"cell": {"a": 13.934, "b": 5.825, "c": 5.008, "beta": 105.33}, "sites": [["Cu", "4e", 0.25, 0.25, 0], ["Am", "2c", 0, 0, 0.5], ["P", "4i", 0.3476, 0, 0.5732], ["O", "4i", 0.0809, 0, 0.8322], ["O", "4i", 0.2797, 0, 0.2671], ["O", "4i", 0.2756, 0, 0.7674], ["O", "8j", 0.0924, 0.2815, 0.3745]], "relaxed_in": "r²SCAN", "starting_structure": "a guess, made by putting other elements into another crystal's structure, with its cell estimated from like compounds, by learned potentials and a fit to DFT's volumes"}, "values": {"band_gap_eV": 2.71, "gap_type": "indirect, but nearly direct", "least_direct_gap_eV": 2.73, "band_gap_with_spin_orbit_eV": null}, "ground_state": {"method": "r²SCAN", "program": "our DFT code", "energy_above_hull_meV_per_atom": 32, "band_gap_eV": 1.21, "band_gap_with_spin_orbit_eV": 1.25, "magnetic_order": "antiferromagnetic"}, "notes_on_the_results": {"notes": ["HSE06 with spin–orbit coupling isn't set up here for magnets. The change that the coupling makes in r²SCAN would leave a gap of 2.75 eV, but what it does to this partly filled shell there needn't hold in HSE06."]}, "run_times": {"this_property": ["Our DFT code, HSE06 single point with band energies, 2 runs (30 atoms, 24 k-points, bands at 3 k-points, spin-polarised): 14 to 16 min each on 16 vCPUs (Intel Xeon).", "Our DFT code, PBEsol+U single point, 2 runs (30 atoms, 9 k-points, spin-polarised): 73 s to 1.8 min each on 4 vCPUs (Intel Xeon).", "Our DFT code, PBEsol+U search for the lowest filling of the orbitals (30 atoms, 9 k-points, spin-polarised, light settings): 4.0 min on 4 vCPUs (Intel Xeon).", "Together these used 8.3 vCPU-hours."]}}